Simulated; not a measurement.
{"formula": "MnVP2O7", "space_group": "C2", "property": "band gap and magnetic moments under pressure", "method": {"name": "r²SCAN+U (U = 1.7 eV on Mn and 1 eV on V), from cells of slightly less and more volume with the shape and atoms relaxed, at 0 K", "program": "dft", "known_error": "In our tests of r²SCAN on nine mostly stiff crystals without moments, the gap's dE/d ln V was on average 1.0 eV from the measured one and its dE/dP 7 meV per GPa, though a soft crystal's error per GPa can be many times that, and those tests say nothing of a magnet's slopes."}, "notes": ["The remaining notes are on the crystal's structure and ground state.", "In our tests on oxides, the gap in r²SCAN with a U missed measured ones by 0.5 eV on average, and was about as often too wide as too narrow.", "r²SCAN+U can choose the wrong magnetic order, or give one to a crystal that really has none."], "caution": "Some of these results are doubtful; see the notes after them.", "structure": {"cell": {"a": 6.604, "b": 8.52, "c": 4.541, "beta": 102.13}, "sites": [["Mn", "2a", 0, 0, 0], ["V", "2a", 0, 0.6241, 0], ["P", "4c", 0.2158, 0.3021, 0.4094], ["O", "2b", 0, 0.2725, 0.5], ["O", "4c", 0.1293, 0.8094, 0.2908], ["O", "4c", 0.2122, 0.4533, 0.2332], ["O", "4c", 0.2392, 0.1567, 0.2213]], "relaxed_in": "r²SCAN+U (U = 1.7 eV on Mn and 1 eV on V)", "starting_structure": "a calculated one from the Open Quantum Materials Database"}, "values": {"gap_slope_with_pressure_meV_per_GPa": 2.1, "gap_slope_with_log_volume_eV": -0.27, "least_direct_gap_slope_with_log_volume_eV": 1.34, "log_moment_slope_with_log_volume": 0.07, "hydrostatic_bulk_modulus_GPa": 129}, "ground_state": {"method": "r²SCAN+U", "program": "dft", "energy_above_hull_meV_per_atom": 8, "band_gap_eV": 2.55, "magnetic_order": "ferrimagnetic", "kind_of_order_is_decided_in_this_method": false}, "notes_on_the_results": {"notes": ["With 2% less and more volume (steps of 0.02 in ln V), and the shape and atoms relaxed, in the same magnetic order, the pressure changes by +2.70 and −2.47 GPa, which is a bulk modulus of 129 GPa. Each 1% of volume changes a by 0.30%, b by 0.41% and c by 0.33%, and the angles too.", "The r²SCAN+U gap changes by +4 meV when squeezed and by −7 meV when stretched, so dE/d ln V is −0.27 eV and dE/dP is 2.1 meV per GPa.", "The least direct gap changes by −29 meV when squeezed and by +25 meV when stretched, so its dE/d ln V is 1.34 eV and its dE/dP is −10.4 meV per GPa.", "The integral of the spin density's size, which is 0.72 μB per atom, changes by −0.14% when squeezed and by +0.14% when stretched, so d ln m/d ln V is 0.07. The net moment doesn't change.", "A slope of under 1 eV in the volume is within the method's error, so even its sign is unsure.", "The remaining notes are on the crystal's structure and ground state.", "The magnetic order is undecided, since the lowest states are too close to rank with confidence.", "The gap depends on the order: in r²SCAN+U and on the same k-points, another state, with opposed spins and no net moment, has a gap that is 0.16 eV wider."]}, "run_times": {"this_property": ["r²SCAN+U relaxation in a fixed cell, 7 runs (11 atoms, 324 k-points, spin-polarised): from 22 s (2 steps) to 50 s (6 steps) on 16 vCPUs (AMD EPYC), summing to 4.2 min.", "r²SCAN+U single point with band energies, 3 runs (11 atoms, 324 k-points, spin-polarised): from 17 s (bands at 74 k-points) to 21 s (bands at 75 k-points) on 16 vCPUs (AMD EPYC), summing to 56 s.", "Together these used 82 vCPU-minutes."]}}